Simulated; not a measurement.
{"fragment": "SiHI2", "formula": "SiHI2", "covered_by": "(Cp)*, 6 in the cell, or 4.0 a nm²", "abbreviations": {"Cp": "cyclopentadienyl, C5H5"}, "face": "CoSi₂(111)", "about": "Part of a network of reactions for the thermal atomic layer deposition of CoSi2 on itself. The slab was cut from the crystal at rev-vdW-DF2's lattice (a = 5.349 Å), and is 10.7 Å thick, with its lowest 50% of atoms held and Si outermost. In rev-vdW-DF2 it had the lowest surface energy of 18 endings of 9 low-index faces that aren't polar, each in its smallest cell, at chemical potentials midway between those of the film's equilibria with its two neighbouring solids. In rev-vdW-DF2's tests of this slab with Cl, CO and an adatom, a finer k-mesh than the energies' moved an energy of adsorption by up to 0.02 eV (1.6%), a wider cell (where the site was the same) by 0.01 eV (1.2%), and more held layers by 0.09 eV (7.5%), where the percentages are of those energies' mean size.", "method": "Plane-wave PAW DFT in our DFT code. rev-vdW-DF2 made the structures and vibrations, from starts that learned potentials proposed, and r²SCAN+rVV10, optB88-vdW and RPBE are single points on those structures. optB88-vdW is close kin to rev-vdW-DF2, so their agreement shows little. RPBE has no dispersion, so it binds large fragments too weakly, to the slab and to each other. A star marks what is adsorbed. Energies are electronic, with no zero-point energy unless they say so. PET-MAD ran with D3 dispersion. The slab is Co48Si96, with its lowest 72 atoms held, in a cell of 1.49 nm² by 30 Å, with a dipole correction. Its k-mesh is 2×2 shifted for structures and 3×3 shifted for energies, which are extrapolated from a Gaussian smearing of 0.2 eV. Each energy had a search for lower electronic states. rev-vdW-DF2's also tested for a magnet, and the other methods have spin only where it found one. In a bond or a structure the slab's atoms are marked (s) and the layer's (l), and z is from the slab's highest atom under the layer alone. Atoms count as bonded within 1.22 times the sum of their covalent radii plus 0.1 Å, and hollows of different stacking aren't told apart. Wavenumbers are with the slab held still, so by the reduced mass the stretch of a bond to one of its atoms is too low, by up to about half where that atom is much the lighter. The layer is held still too, so the stretch of a heavy atom's bond to one of its light atoms can be several times too low. The layer's copies are spectators, and whatever the equation names is added to them. Every structure has that same count, which stay whole on the slab but are arranged anew, and its energy is taken against the layer alone, as its own search arranged it, which needn't be the lowest way. What is added can squeeze the spectators into the rest of a small cell, which can cost more than on a wide face at this coverage. Only a metal atom that is added, bare or in a complex, may bond to spectators, and not if one of its ligands is their like. Any other bond to one counts as another species, and so as another step. Whether such a layer would form, or last at a process's temperature, isn't tested here.", "the_layer_alone_in_rev-vdW-DF2": {"copies_by_their_bonds": {"C to 1 Si": 3, "C to 1 Co; C to 1 Si (×2)": 1, "C to 1 Co; C to 1 Co and 1 Si; C to 1 Si": 1, "C to 1 Co and 1 Si (×4); C to 1 Si": 1}}, "known_errors": ["Against 9 binding energies of H, O and small molecules on Ru, Rh and Ir, derived from measurements, the mean absolute error was 0.33 eV (29% of the mean size) in rev-vdW-DF2, 0.49 (43%) in r²SCAN+rVV10, 0.33 (29%) in optB88-vdW and 0.29 (25%) in RPBE. In rev-vdW-DF2, all of them were too strong. RPBE's error is mostly that of NH₃ and two alkanes, which it binds too weakly or not at all. In rev-vdW-DF2, 7 differences between them of over 0.2 eV (0.61 on average) were 25% off, and 100% had the right sign. So rev-vdW-DF2 missed our pass mark (0.2 eV and 25%, with differences under 50% off and 85% right in sign). Trends between faces are barely tested. No measured case had a halogen, a precursor or a large ligand, or was on Mo or a compound.", "That check is of clean faces. Among spectators only two values were checked, water's binding among O on Ru and CO's barrier to burning among O on Rh (with 0.44 of a layer, against the measured 0.5), and the mean absolute error was 0.18 eV (20% of the mean size) in rev-vdW-DF2, 0.33 (37%) in r²SCAN+rVV10, 0.18 (21%) in optB88-vdW and 0.27 (30%) in RPBE. These are too few for a pass.", "A lower arrangement may exist. A fragment that is no step's reactant has seldom had such a start.", "Of 161 random states and tops on covered faces, a search twice as long from another seed found one lower by over 0.1 eV for 29 (18%), by 1.12 eV at most, and only a higher one for 25. It found one for 1 of the 2 that had none.", "In 14 random cases with no spin in the narrower cells, VASP's r²SCAN+rVV10 gave the saddles' heights over their two ends within 0.008 eV of this program's on average (1.0% of their mean size), and 0.04 eV at worst."], "search": "The learned potential PET-MAD relaxed 56 starts, and then 32 changes to the lowest. Some were set aside, as a spectator rose out of contact with the slab (8 starts); two spectators came within bonding distance (5 starts); it bonded to a spectator (4 starts); it broke up (1 start); a spectator broke up (1 start). Another learned potential relaxed the lowest again. DFT relaxed 4 of the proposed structures.", "reaction": "2 HI(g) + SiH4(g) → SiHI2* + 2.5 H2(g)", "its_energy_eV": {"covered": {"rev-vdW-DF2": -1.13, "r²SCAN+rVV10": -1.23, "optB88-vdW": -1.22, "RPBE": 0.82, "range": "2.05 eV, 186% of their mean size (0.10 eV without RPBE)", "signs": "differ, but only by RPBE's"}, "clean": {"rev-vdW-DF2": -2.69, "r²SCAN+rVV10": -2.85, "optB88-vdW": -2.69, "RPBE": -1.65}}, "rise_from_the_clean_face_eV": {"rev-vdW-DF2": 1.56, "r²SCAN+rVV10": 1.62, "optB88-vdW": 1.47, "RPBE": 2.47, "range": "1.00 eV, 56% of their mean size (0.15 eV without RPBE)", "signs": "agree"}, "in_rev-vdW-DF2": {"bonded": "Si to 1 Co and 1 Si", "bonded_on_the_clean_face": "Si to 1 Co and 2 Si", "bonds_to_the_slab_Å": {"Si2–Co(s)": [2.3], "Si2–Si(s)": [2.89]}, "own_bonds_Å": {"I1–Si2": 2.67, "Si2–H3": 1.49, "Si2–I4": 2.63}, "bader_charge_e": -0.25, "bader_charges_e": {"I1": -0.42, "Si2": 1.2, "H3": -0.62, "I4": -0.41}, "work_function_eV": {"the_layer_alone": 4.06, "with_it": 4.58}, "wavenumbers_cm-1": "47 62 68 77 82 114 224 247 301 683 799 2122", "to_the_nearest_spectators_Å": ["I4–H(l) 2.51", "I1–H(l) 2.60", "I1–H(l) 2.75"], "structure_Å": "I1 0.00 0.00 3.84; Si2 1.06 -1.57 1.96; H3 0.06 -2.66 2.18; I4 2.64 -2.42 3.88; Co(s) 1.44 -1.24 -0.28; Si(s) -0.89 -1.11 -0.12; H(l) 3.42 -3.25 1.65; H(l) -1.66 -1.32 2.33; H(l) 1.27 1.20 1.71"}, "notes": ["Some of the clean face's values are from a cell of another width."], "doubts": ["Some of these results are doubtful; see the notes after them."], "notes_on_the_results": {"doubts": ["In rev-vdW-DF2 2 of 6 starts of SiHI2* on the clean face didn't stay as they were. The lowest of those became SiHI* + I*, 0.36 eV below the given state, which may be short-lived."]}, "run_times": ["a search for a fragment's layers with the learned potential PET-MAD (244 atoms): 6,794 s on 16 vCPUs (AMD EPYC).", "anneals by molecular dynamics, and relaxations with a learned potential, and not DFT (204 atoms): 115 s on one shared H100.", "relaxations with a learned potential, and not DFT, 2 runs (204 to 208 atoms): 2 to 3 s each on one shared H100.", "rev-vdW-DF2 relaxation of a slab in our DFT code, 9 runs (204 to 208 atoms): 220 to 1,064 s each on 16 vCPUs (AMD EPYC).", "rev-vdW-DF2 single point on a slab in our DFT code, with a search for lower electronic states, 2 runs (204 to 208 atoms): 369 to 423 s each on 32 vCPUs (AMD EPYC).", "a search for a fragment's poses with the learned potential PET-MAD (148 atoms): 778 s on 16 vCPUs (AMD EPYC).", "a search for a fragment's poses among spectators with the learned potential PET-MAD (208 atoms): 1,480 s on 16 vCPUs (AMD EPYC).", "r²SCAN+rVV10 single point on a slab in our DFT code, with a search for lower electronic states, 2 runs (204 to 208 atoms): 197 to 279 s each on 32 vCPUs (AMD EPYC).", "optB88-vdW single point on a slab in our DFT code, with a search for lower electronic states, 2 runs (204 to 208 atoms): 70 to 77 s each on 32 vCPUs (AMD EPYC).", "RPBE single point on a slab in our DFT code, with a search for lower electronic states, 2 runs (204 to 208 atoms): 59 to 71 s each on 32 vCPUs (AMD EPYC).", "rev-vdW-DF2 single point on a slab in our DFT code, with a search for lower electronic states (204 atoms): 80 s on 16 vCPUs (AMD EPYC).", "rev-vdW-DF2 force constants of an adsorbate by finite differences in our DFT code (208 atoms): 893 s on 16 vCPUs (AMD EPYC)."]}